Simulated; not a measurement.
{"property": "core-level binding energies and their shifts (XPS)", "surface": "bare W(110)", "species": "MoCl5 (molybdenum pentachloride), after a reaction on the surface. It is split into Cl2Mo (bonded to the surface's W) and 3 × Cl (bonded to the surface's W). Within the adsorbate 3 Mo–Cl bonds opened.", "structure_from": "r²SCAN+rVV10 in our DFT code relaxed it, after a search with a learned potential. That search was for the whole adsorbate and met this product on the way, so other products may lie lower, and the barrier to it wasn't calculated. In that functional it lies at -9.06 eV from the clean slab and the free adsorbate.", "series": ["Core levels of the products of the adsorption of compounds of Mo on bare W(110), changing the ligands", "Core levels of the products of the adsorption of the compounds MCl5 on bare W(110), changing the central atom M", "Core levels of the products of the adsorption of MoCl5 on the close-packed faces of bare metals, changing the metal", "Core levels of the products of the adsorption of MoCl5 on the metals, nitrides and oxides that meet in selective deposition, changing the surface"], "slab": "The slab was cut from the bulk crystal, with 4 atomic layers. The lowest 2 are held at the bulk's places. Here its cell has 64 W, Mo and 5 Cl in all, on 1.13 nm², which makes 0.88 of the added species per nm².", "definition": "A binding energy is the energy that takes one electron out of that atom's core shell, with the other electrons relaxed and the nuclei held, as in the main line of an X-ray photoelectron spectrum (XPS). It counts from the Fermi level. For a shift from a gas, the clean face's work function is added. A shift is this line less the other, so that a positive one is a higher binding energy. Its initial-state part is the change in the depth of the shell's Kohn–Sham level without a hole, and its final-state part is the rest, which is negative where the hole is better screened. Satellites, multiplets and vibrations are left out.", "method": "Plane-wave PAW DFT in VASP 6.6.1, in r²SCAN, RPBE and PBEsol, all on that one structure, with a cutoff of 450 eV, real-space projectors, Gaussian smearing of 0.15 eV, a Γ-centred 3×3 mesh, and the Coulomb kernel cut off across the vacuum. The PAW files are W_sv_GW, Mo_sv and Cl_GW. Each energy is the difference of two self-consistent total energies, with and without the hole (ΔSCF). The hole is spherical and has no spin, and the rest of the core is frozen. The runs have no spin. The electron goes to the Fermi level. Our own classical correction, for a charge and its mirror image with the calculated dipole, takes out the repulsion of the hole's periodic images. Charges are Bader's, from critic2, and count the hole's own. They're only a rough guide to a shift, since a hole makes its atom's basin swell, and the border between two atoms of one element moves easily. So a species' gain of Bader electrons overstates what the hole draws from the slab, most of all where its atom is bonded to the surface. A bond here is a distance within about 0.4 Å of the sum of two covalent radii.", "scale": "The calculation gives only differences, so each functional is made to match one measured line of each element, which no shift depends on: Mo 3d5/2 at 227.9 eV from the Fermi level in molybdenum (as given by the X-Ray Data Booklet); Cl 2p3/2 at 207.39 eV in HCl gas (as given by Beach, 1985); W 4f7/2 at 31.4 eV from the Fermi level in tungsten (as given by the X-Ray Data Booklet).", "known_errors": "Our lab check was on faces of metals, clean and with atoms or small molecules. r²SCAN missed 19 measured shifts of the substrate's own top atoms by 0.07 eV on average, or 20% of their mean size (RPBE by 0.06 eV and PBEsol by 0.06 eV), and by 0.1 at most, and had the right sign in 15 of the 15 of 0.2 eV or more. It missed 34 binding energies by 0.20 eV on average, or 0.05% (RPBE by 0.26 eV and PBEsol by 0.27 eV), and by 0.7 at most. In a change of those from one species or surface to another it missed by 0.29 eV, or 23% of the changes' mean size. That met our own marks. It had no case like this one, with such a species on this sort of substrate, so these values' errors may be larger. A transition metal's own line in a compound is less sure: r²SCAN missed 6 measured shifts of Ti, Cr, Fe and Co between gases by 0.45 eV on average, or 18% (HSE06 by 0.30 eV). The scale of Mo is set in a metallic crystal, and carries over to other materials less well. On such scales r²SCAN's binding energies of gases were off from measurements by -0.1 to +0.1 eV for Sn, -1.2 to -0.3 eV for Ti, -1.1 to -0.3 eV for Cr, +0.3 to +0.4 eV for Fe and +0.2 to +0.9 eV for Co (at most 0.3%), and no other element was tested. A distance between such a line and another element's has that error too, and shifts between like compounds should be surer. On the molecules by which we chose the PAW files, r²SCAN's shifts differed on average from those of all-electron PySCF, whose whole core relaxes, by 0.17 eV for Mo (3%; 4 molecules; 0.04 eV in the final-state part alone), 0.09 eV for Cl (3%; 7 molecules; 0.03 eV in the final-state part alone) and 0.07 eV for W (1%; 4 molecules; 0.03 eV in the final-state part alone). In tests on Al, Cu or Ru, a line moved by 0.02 eV on average and 0.07 at most with the holes twice as far apart, at the same coverage (6 holes, in PBEsol); by 0.01 eV on average and 0.02 at most with a finer k-mesh (6 holes, in PBEsol); by 0.04 eV on average and 0.14 at most with a cutoff of 600 eV and exact projectors (6 holes, in r²SCAN). At the top of a tall species the holes' distance moved one by 0.11 eV. No thicker slab of a metal was tested. No shift of a surface species from a free molecule was checked against measurements, and such a one also has the error of the face's vacuum level. The lines are for this coverage, and include the field of the species in the other cells. In three PBEsol tests outside metals, a quarter of the coverage moved a line by 0.14 to 0.37 eV, or 14 to 27% of the species' change to the vacuum level. A line also depends on its structure: bonds 0.02 Å shorter moved one molecule's Hf 4f by 0.22 eV.", "substrate": {"about": "Its own lines are of a hole in a supercell of 64 atoms of the bulk crystal, at the slab's calculated lattice. The scales' crystals have lattices of their own, so even a pure metal's line can differ a little from the one that sets its scale.", "binding_energy_eV": {"W 4f7/2": {"r²SCAN": 31.39, "RPBE": 31.39, "PBEsol": 31.39}}, "clean_face's_work_function_eV": {"r²SCAN": 4.92, "RPBE": 4.68, "PBEsol": 4.92}, "work_function_with_the_species_in_r²SCAN_eV": 4.53}, "lines": [{"line": "Mo 3d5/2", "atom": "Mo1", "which_is": "Mo in Cl2Mo, bonded to 2 Cl, and to 4 W of the surface", "atoms_like_it_with_itself": 1, "bond_lengths_ang": {"Cl": [2.37, 2.37], "surface W": [2.5, 2.53, 2.95, 2.95]}, "height_over_the_clean_face's_outermost_heavy_atom_ang": 2.0, "binding_energy_eV": {"r²SCAN": 227.59, "RPBE": 227.54, "PBEsol": 227.55}, "shifts": [{"from": "free Mo(CO)6's Mo bonded to 6 C", "eV": {"r²SCAN": -2.34, "RPBE": -2.49, "PBEsol": -2.33}, "initial-state_part_in_r²SCAN_eV": 0.8, "final-state_part_in_r²SCAN_eV": -3.14}], "in_r²SCAN": {"bader_charge_without_and_with_the_hole_e": [0.48, 0.12], "species'_gain_of_bader_electrons_with_the_hole": 1.28, "correction_for_the_hole's_images_already_included_eV": 0.0}}, {"line": "Cl 2p3/2", "atom": "Cl2", "which_is": "Cl, bonded to 3 W of the surface", "atoms_like_it_with_itself": 3, "bond_lengths_ang": {"surface W": [2.48, 2.6, 2.61]}, "height_over_the_clean_face's_outermost_heavy_atom_ang": 1.9, "binding_energy_eV": {"r²SCAN": 199.45, "RPBE": 199.5, "PBEsol": 199.53}, "shifts": [{"from": "free HCl's Cl bonded to H", "eV": {"r²SCAN": -3.02, "RPBE": -3.21, "PBEsol": -2.94}, "initial-state_part_in_r²SCAN_eV": 1.38, "final-state_part_in_r²SCAN_eV": -4.4}], "in_r²SCAN": {"bader_charge_without_and_with_the_hole_e": [-0.63, -0.12], "species'_gain_of_bader_electrons_with_the_hole": 0.56, "range_of_the_like_atoms'_initial-state_shifts_from_this_one_eV": [-0.03, 0.04], "correction_for_the_hole's_images_already_included_eV": 0.0}}, {"line": "Cl 2p3/2", "atom": "Cl3", "which_is": "Cl in Cl2Mo, bonded to Mo, and to W of the surface", "atoms_like_it_with_itself": 2, "bond_lengths_ang": {"Mo": [2.37], "surface W": [2.55]}, "height_over_the_clean_face's_outermost_heavy_atom_ang": 2.6, "binding_energy_eV": {"r²SCAN": 198.93, "RPBE": 198.97, "PBEsol": 199.0}, "shifts": [{"from": "free HCl's Cl bonded to H", "eV": {"r²SCAN": -3.54, "RPBE": -3.73, "PBEsol": -3.47}, "initial-state_part_in_r²SCAN_eV": 0.64, "final-state_part_in_r²SCAN_eV": -4.18}], "in_r²SCAN": {"bader_charge_without_and_with_the_hole_e": [-0.61, -0.07], "species'_gain_of_bader_electrons_with_the_hole": 0.73, "correction_for_the_hole's_images_already_included_eV": -0.01}}, {"line": "W 4f7/2", "atom": "W4", "which_is": "surface W bonded to 10 W, and to Cl and Mo of the species", "atoms_like_it_with_itself": 2, "bond_lengths_ang": {"W": "2.67 to 3.22", "species Cl": [2.55], "species Mo": [2.95]}, "height_over_the_clean_face's_outermost_heavy_atom_ang": 0.1, "binding_energy_eV": {"r²SCAN": 31.38, "RPBE": 31.38, "PBEsol": 31.38}, "shifts": [{"from": "the substrate's own line", "eV": {"r²SCAN": -0.01, "RPBE": -0.01, "PBEsol": -0.01}, "initial-state_part_in_r²SCAN_eV": 0.14, "final-state_part_in_r²SCAN_eV": -0.15}], "in_r²SCAN": {"bader_charge_without_and_with_the_hole_e": [0.27, -0.34], "correction_for_the_hole's_images_already_included_eV": 0.0}}, {"line": "W 4f7/2", "atom": "W5", "which_is": "surface W bonded to 10 W, and to Cl of the species", "atoms_like_it_with_itself": 9, "bond_lengths_ang": {"W": "2.67 to 3.17", "species Cl": [2.61]}, "height_over_the_clean_face's_outermost_heavy_atom_ang": 0.0, "binding_energy_eV": {"r²SCAN": 31.17, "RPBE": 31.18, "PBEsol": 31.2}, "shifts": [{"from": "the substrate's own line", "eV": {"r²SCAN": -0.22, "RPBE": -0.21, "PBEsol": -0.19}, "initial-state_part_in_r²SCAN_eV": -0.02, "final-state_part_in_r²SCAN_eV": -0.2}], "in_r²SCAN": {"bader_charge_without_and_with_the_hole_e": [0.12, -0.44], "range_of_the_like_atoms'_initial-state_shifts_from_this_one_eV": [-0.03, 0.06], "correction_for_the_hole's_images_already_included_eV": 0.0}}, {"line": "W 4f7/2", "atom": "W6", "which_is": "surface W bonded to 10 W, and to Mo of the species", "atoms_like_it_with_itself": 2, "bond_lengths_ang": {"W": "2.69 to 3.17", "species Mo": [2.5]}, "height_over_the_clean_face's_outermost_heavy_atom_ang": 0.0, "binding_energy_eV": {"r²SCAN": 31.05, "RPBE": 31.07, "PBEsol": 31.08}, "shifts": [{"from": "the substrate's own line", "eV": {"r²SCAN": -0.34, "RPBE": -0.32, "PBEsol": -0.31}, "initial-state_part_in_r²SCAN_eV": -0.31, "final-state_part_in_r²SCAN_eV": -0.03}], "in_r²SCAN": {"bader_charge_without_and_with_the_hole_e": [0.06, -0.57], "correction_for_the_hole's_images_already_included_eV": 0.0}}], "agreement_of_the_functionals": {"shifts_whose_sign_they_agree_on": 5, "shifts_whose_sign_they_disagree_on": 0, "other_shifts_within_0.1_eV_of_zero_in_one_or_more": 1, "their_mean_span": "0.13 eV, or 8% of the shifts' mean size"}, "clean_face's_top_atoms'_binding_energies_in_r²SCAN_eV": ["W bonded to 10 W, 0.0 Å deep: 31.16", "W bonded to 14 W, 2.2 Å deep: 31.40"], "structure": {"about": "In Å, with z along the outward normal. The atoms with lines are numbered, and the rest of the species and the slab's nearest atoms follow.", "cell_ang": [[10.951, 0.0, 0.0], [-3.65, 10.325, 0.0], [0.0, 0.0, 20.0]], "atoms": ["Mo1 0.00 0.00 0.00", "Cl2 4.87 0.40 -0.04", "Cl3 1.82 -1.35 0.66", "W4 1.81 -1.35 -1.89", "W5 5.46 -3.86 -1.96", "W6 0.90 1.28 -1.95", "Cl -1.88 1.28 0.65", "Cl -1.26 4.74 -0.06", "Cl 6.98 -2.99 -0.02", "W 3.60 1.32 -1.96", "W 0.05 3.83 -1.97", "W 8.24 -3.93 -1.96", "W -0.92 -1.32 -1.96", "W -1.87 1.26 -1.90", "W 7.30 -1.33 -1.99", "W -0.94 6.46 -1.98", "W 6.40 1.23 -1.97", "W -2.78 3.86 -1.97", "W 4.53 -1.30 -1.98", "W 6.37 -2.61 -4.14", "W 4.53 -5.18 -4.15", "W -0.01 -0.02 -4.15", "W 1.83 2.57 -4.18", "W 0.89 -2.60 -4.15", "W 2.72 -0.02 -4.13", "W 6.38 -6.48 -2.02", "W 3.63 -2.60 -4.16", "W -0.92 2.56 -4.13", "W -0.05 -3.87 -1.99", "W 7.28 -5.19 -4.15"]}, "run_times": ["the ground state of a slab in VASP, in PBEsol and then RPBE and then r²SCAN (70 atoms): 7,919 s on 16 vCPUs (AMD EPYC).", "a core hole of a slab in VASP, in PBEsol and then RPBE and then r²SCAN, 6 runs (70 atoms): 2,876 to 8,307 s each on 16 vCPUs (AMD EPYC)."]}